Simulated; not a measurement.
{"formula": "B3S3Br3", "space_group": "P2_1/c", "property": "effective masses", "method": {"name": "r²SCAN+rVV10 without spin–orbit coupling or phonons, as the bare bands' conductivity masses, averaged over each edge's carriers at 300 K", "program": "The DFT code and BoltzTraP2 26.3.1", "known_error": "We have no test on crystals of molecules or on bands as narrow as its electrons', whose masses depend strongly on the functional, and whose real carriers often hop as small polarons."}, "notes": ["A carrier's mass is the harmonic mean over directions.", "The distance to the next band is the least at one k-point, among the states within 0.1 eV of the edge.", "Coordinates of k are in the reciprocal axes of the conventional cell.", "The remaining notes are on the crystal's structure and ground state.", "In a crystal of molecules, the gap in r²SCAN+rVV10 was typically 35 to 45% narrower than by G₀W₀ in our tests."], "caution": "The crystal's structure or ground state is in some doubt; see the notes after the results.", "structure": {"cell": {"a": 13.722, "b": 4.012, "c": 17.822, "beta": 115.57}, "sites": [["B", "4e", 0.1214, 0.2096, 0.1664], ["B", "4e", 0.2612, 0.0296, 0.5941], ["B", "4e", 0.3345, 0.0221, 0.7746], ["S", "4e", 0.132, 0.2159, 0.5707], ["S", "4e", 0.2155, 0.2825, 0.273], ["S", "4e", 0.3704, -0.0879, 0.6919], ["Br", "4e", 0.0121, 0.5079, 0.3477], ["Br", "4e", 0.2869, -0.0594, 0.4983], ["Br", "4e", 0.4429, -0.083, 0.8841]], "relaxed_in": "r²SCAN+rVV10", "starting_structure": "a calculated one from the Materials Project"}, "values": {"electron_mass_mₑ": 3.3, "electron_masses_by_direction_mₑ": {"along b": 1.8, "at 17° from the normal to the ab plane": 3.6, "at 17° from a": 12}, "electron_density_of_states_mass_mₑ": 3.9, "effective_density_of_conduction_states_at_300_K_per_cm3": 2e+20, "conduction_bottom_at": "zone-boundary point k = (0, 0.5, 0.5)", "distance_to_the_next_conduction_band_eV": 0.0, "hole_mass_mₑ": 2.7, "hole_masses_by_direction_mₑ": {"at 8° from a": 1.4, "at 8° from the normal to the ab plane": 3.8, "along b": 6.4}, "hole_density_of_states_mass_mₑ": 2.7, "effective_density_of_valence_states_at_300_K_per_cm3": 1.1e+20, "valence_top_at": "zone-boundary point k = (0.5, 0, 0)", "distance_to_the_next_valence_band_eV": 0.0}, "ground_state": {"method": "r²SCAN+rVV10", "program": "dft", "energy_above_hull_meV_per_atom": 0, "magnetic_order": "none"}, "notes_on_the_results": {"notes": ["Two bands meet at the conduction bottom, to within 5 meV.", "The remaining notes are on the crystal's structure and ground state.", "The crystal's relaxation moved far from the starting structure."]}, "run_times": {"this_property": ["r²SCAN+rVV10 single point with band energies, 6 runs (36 atoms, 18 k-points): from 7 s (bands at 12 k-points) to 2.2 min (bands at 256 k-points) on 16 vCPUs, summing to 4.7 min.", "BoltzTraP2, band interpolation and Boltzmann transport (36 atoms, 22 bands, 407 irreducible k-points): 15 s on 4 vCPUs (AMD EPYC).", "Together these used 76 vCPU-minutes."]}}